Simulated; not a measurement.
{"formula": "Ba4Y2Cu5FeO14", "space_group": "Cmmm", "property": "surface energy and work function", "of": {"face": "(1 1 0)", "terminations": ["half a plane of Ba, with O at 0.56 Å, O at 0.70 Å and YCu at 1.14 Å beneath it as cut", "half a plane of Ba, with CuO at 0.20 Å and O at 0.71 Å beneath it as cut"]}, "method": {"name": "r²SCAN on a slab", "program": "dft", "known_error": "In our r²SCAN tests on four faces of Fe and Ni, work functions were 0.25 to 1.0 eV too low, and Fe's mean surface energy matched measurement; other magnets' are untested."}, "notes": ["The slab was started in the crystal's magnetic order, and no other was tried at the face.", "The surface stress is rough: in our test on one face of a metal, it went from 0.8 to 1.9 N/m with the mesh and the thickness.", "The moments are sizes, for each element's outermost atoms, however deep those lie. Each is within a sphere whose radius is about 0.4 of its atom's shortest bond, so a change in that bond at the face changes the value by that alone.", "The cut leaves half of one plane on each side, and a face that ends in a whole plane can have very different values.", "The cut breaks 16.9 Ba–O (2.73 to 2.97 Å), 8.5 Cu–O (1.93 to 2.32 Å) and 4.2 Y–O (2.40 Å) bonds per nm², for the two new faces together.", "The slab's two sides differ, so its energy and stress are their means, and any pair of numbers is in the order of the terminations.", "The slab's atoms weren't shaken in DFT, so any distortion that orders the orbitals at the face may have been missed. In our tests with a U on six faces whose ions have a choice of orbitals, shaking lowered two surface energies, by 12 and 23%.", "The slab is bare and stoichiometric. A learned potential (PET-OMat) chose its cut and starting positions, from which r²SCAN relaxed it, with its middle held. A reconstruction may have been missed, and no other thickness was tried.", "The remaining notes are on the crystal's structure and ground state.", "r²SCAN binds monovalent Cu in oxides too weakly against divalent Cu and the metal, by about 0.1 eV for each Cu atom in our test against measurement. So it makes Cu₂O unstable against CuO and Cu, though the real one is stable.", "Without a U, r²SCAN can turn an insulating oxide or halide with moments into a metal.", "r²SCAN can give a metal moments that are too large, or that the real one lacks, and can choose the wrong order."], "caution": "Some of these results are doubtful; see the notes after them.", "structure": {"cell": {"a": 7.703, "b": 23.408, "c": 3.837}, "sites": [["Ba", "8p", 0.2491, 0.4073, 0], ["Y", "4e", 0.25, 0.25, 0], ["Cu", "2c", 0.5, 0, 0.5], ["Cu", "4j", 0, 0.1802, 0.5], ["Cu", "4j", 0, 0.3216, 0.5], ["Fe", "2d", 0, 0, 0.5], ["O", "4h", 0.2473, 0, 0.5], ["O", "4i", 0, 0.189, 0], ["O", "4i", 0, 0.3112, 0], ["O", "4j", 0, 0.0771, 0.5], ["O", "4j", 0, 0.4207, 0.5], ["O", "8q", 0.2495, 0.1892, 0.5]], "relaxed_in": "r²SCAN", "starting_structure": "a calculated one from the Alexandria database", "slab": {"atoms": 104, "thickness_A": 14.6, "surface_cell": {"a": 7.67, "b": 12.32, "gamma": 90.0}}}, "values": {"mean_surface_energy_J_per_m2": 1.13, "work_function_eV": [4.1, 3.78], "mean_tensile_surface_stress_averaged_over_directions_N_per_m": 1.7, "outer_atoms_move_out_from_slab_middle_A": [{"Ba": -0.06}, {"Ba": -0.1}], "moment_within_spheres_of_topmost_atoms_μB": [{"Cu": 0.47, "Fe": 2.52}, {"Cu": 0.39, "Fe": 2.44}], "their_moment_within_spheres_in_the_crystal_μB": [{"Cu": 0.15, "Fe": 2.51}, {"Cu": 0.46, "Fe": 2.51}]}, "ground_state": {"method": "r²SCAN", "program": "dft", "energy_above_hull_meV_per_atom": 21, "magnetic_order": "antiferromagnetic"}, "notes_on_the_results": {"notes": ["In r²SCAN+U (U = 2.5 eV on Fe) the crystal is a metal. Here it's relaxed and cut without the U, which our slabs keep only for closed shells, or for magnets with a clear gap. The slab's d or f electrons may still have settled in other orbitals than the crystal's, which isn't checked directly.", "Another cut of this face gives 1.19 J/m², as the mean of its two sides.", "Another cut of this face gives 1.09 J/m², as the mean of its two sides."]}, "run_times": {"this_property": ["The learned potential PET-OMat, first guess at the structure, which DFT may not use (52 atoms): 14 s on 4 vCPUs (AMD EPYC).", "The learned potential PET-OMat, screening and relaxations of candidate slabs, 6 runs: from 9 s (at most 96 atoms) to 3.2 min (at most 141 atoms, 1 face) on 16 vCPUs (Intel Xeon), summing to 10 min.", "r²SCAN relaxation in a fixed cell, 7 runs (spin-polarised, cell with vacuum): from 65 s (52 atoms, 25 k-points, 5 steps) to 83 min (104 atoms, 15 k-points, 15 steps) on 16 vCPUs, summing to 2.4 h.", "r²SCAN single point, 10 runs (spin-polarised): from 2.6 min (52 atoms, 384 k-points) to 38 min (104 atoms, 40 k-points, cell with vacuum) on 16 vCPUs, summing to 2.1 h.", "r²SCAN single point with band energies (104 atoms, 40 k-points, bands at 17 k-points, spin-polarised, cell with vacuum): 28 min on 16 vCPUs (Intel Xeon).", "Together these used 83 vCPU-hours.", "These runs were for 7 cuts of its faces together."]}}